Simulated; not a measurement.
{"formula": "Ba2HfTiS6", "space_group": "R-3m", "property": "vacancy", "of": {"defect": "Hf vacancy", "charge": 0}, "method": {"name": "r²SCAN supercell, relaxed in a fixed cell", "program": "dft", "known_error": "In 25 pure metals the vacancy's energy was 0.3 eV from the measured one on average and up to 1.1 eV off, and five vacancies other than O's in compounds with a gap were 0.2 to 1.1 eV too low; no alloy or metallic compound was checked, and of magnetic compounds only two oxides, whose O vacancies were 0.3 and 0.9 eV too high."}, "notes": ["Only the neutral defect was calculated, though in a crystal with a gap a charged one may cost less.", "The values leave out spin–orbit coupling."], "caution": "The crystal's structure or ground state is in some doubt; see the notes after the results.", "structure": {"cell": {"a": 6.917, "c": 34.956}, "sites": [["Ba", "6c", 0, 0, 0.1266], ["Ba", "6c", 0, 0, 0.2915], ["Hf", "6c", 0, 0, 0.4128], ["Ti", "3a", 0, 0, 0], ["Ti", "3b", 0, 0, 0.5], ["S", "18h", 0.1625, 0.8375, 0.0399], ["S", "18h", 0.1643, 0.8357, 0.4585]], "relaxed_in": "r²SCAN", "starting_structure": "a calculated one from the Alexandria database"}, "values": {"formation_energy_with_its_atom_put_in_its_element_eV": null, "element_as": null, "change_of_net_moment_muB": null}, "ground_state": {"method": "r²SCAN", "program": "dft", "energy_above_hull_meV_per_atom": 36, "magnetic_order": "none"}, "notes_on_the_results": {"notes": ["Its energy isn't settled. Of the 39 atoms over 5.4 Å away, it moves 8 by more than the 0.5 Å that is allowed. The largest such move is S's 0.66 Å, so the supercell may be too small for it, or the crystal unstable. The crystal itself has a lower form, into which the defect lets it relax. With the atom put back, the supercell of 60 atoms relaxes to 13 meV per atom under the crystal, or 0.80 eV in all. There S has moved furthest, by 0.65 Å, and to within 0.1 Å the space group is Cm. In a supercell of 60 atoms that repeats every 12.0 Å, the calculation gave 6.48 eV for the vacancy, against hcp Hf (space group P6_3/mmc). The vacancy is set against the supercell relaxed without it, which lies 0.80 eV under the undistorted crystal. A lone vacancy's energy in this crystal may be very different, so nothing here counts as a value. A learned potential (PET-OMat) finds the crystal itself ready to distort, as DFT does, so DFT started from the undistorted crystal. There was no general search for other minima, and one may be lower. Seven further starting structures for DFT had a new bond or two between the vacancy's anions, or one anion moved into the empty site. One of the second kind gave the lowest form. Its lead over the other forms may include the crystal's own gain.", "The remaining notes are on the crystal's structure and ground state.", "In r²SCAN, a gap as narrow as this crystal's is often half the real one, or less."]}, "run_times": {"this_property": ["The learned potential PET-OMat, relaxations of a supercell with a vacancy (59 atoms, 1 defect position): 70 s on 16 vCPUs (AMD EPYC).", "r²SCAN relaxation in a fixed cell, 11 runs (8 k-points): from 59 s (59 atoms, 10 steps) to 95 s (59 atoms, 14 steps) on 16 vCPUs (AMD EPYC), summing to 13 min.", "r²SCAN single point, 19 runs: from 26 s (59 atoms, 8 k-points, spin-polarised) to 62 s (60 atoms, 30 k-points) on 16 vCPUs (AMD EPYC), summing to 14 min.", "r²SCAN single point (20 atoms, 24 k-points): 15 s on 4 vCPUs (AMD EPYC).", "Together these used 7.4 vCPU-hours.", "Its runs, timed or not, include those on the perfect crystal, but not any shared ones behind its element's energy."]}}